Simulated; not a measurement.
{"formula": "TmPt2Si", "space_group": "Pnma", "property": "optical response and colour of a metal", "method": {"name": "r²SCAN", "program": "our DFT code", "known_error": "In our tests on 21 metals, its reflectance near 633 nm missed the measured one by 4 percentage points in the median, but by 19 to 28 in copper, TiN and AuAl₂, and in an earlier test by 38 in VN."}, "notes": ["The spectrum is that of independent particles, without local fields or spin–orbit coupling. The free electrons' damping isn't calculated, but taken as 0.1 eV. The transitions between bands are smeared by 0.1 eV, and their lifetimes, which would smooth peaks and dips, are left out.", "A reflectance is a flat surface's at normal incidence, and the colour is that of its mirror reflection in daylight. They and ε are means over polarisations. The film is free-standing and has that mean ε, and the sunlight is AM1.5G. The sphere is far smaller than the wavelength, and a value for a range is a mean over photon energy. The dip is the lowest clear local minimum from 390 to 750 nm, and its place is only rough.", "The 4f electrons of Tm are held in the core, so every transition from or to them is missing.", "The lowest plasmon is taken as the first energy at which ε₁ rises through zero with an ε₂ under 2, or under 5 if that zero is sharp. The strongest peak of energy loss can lie far higher. Over 8 eV ε₁ often grazes zero, so the plasmon can be many eV wide, and another zero could have counted. Its energy hasn't been tested against measurement.", "The remaining notes are on the crystal's structure and ground state.", "Tm is calculated as trivalent, with its 4f electrons held in the core, so their moment and levels are left out. Its PAW file is pslibrary's, regenerated with an added f projector that was set by agreement with VASP.", "The ground state's values with spin–orbit coupling are our DFT code's without it, plus the changes that VASP finds in r²SCAN, since our DFT code can't add it with our PAW files that hold 4f electrons in the core."], "values": {"unscreened_plasma_energy_of_free_electrons_eV": 3.05, "least_unscreened_plasma_energy_over_polarisations_eV": 2.43, "polarisation_of_plasmon_and_onset": "along b", "lowest_plasmon_eV": 18.63, "interband_onset_eV": null, "reflectance_percent": {"450 nm": 48, "550 nm": 49, "633 nm": 50, "650 nm": 50}, "permittivity_at_633_nm": {"ε1": 7.6, "ε2": 21}, "dip_in_reflectance": {"wavelength_nm": 720, "reflectance_percent": 45}, "interband_ε2": {"0.5 eV": 30, "0.75 eV": 27, "1 eV": 19, "1.25 eV": 22, "1.5 eV": 20, "2 eV": 21, "3 eV": 14, "5 eV": 8.0}, "colour_CIELAB": {"L*": 76, "a*": 0, "b*": 1, "C*": 1}, "sunlight_absorbed_by_an_opaque_piece_percent": 50, "daylight_through_a_10_nm_film_percent": 24, "width_of_hyperbolic_range_eV": 0.0, "absorption_of_a_small_sphere_in_water_um2_per_um3": {"400 to 700 nm": 14, "700 to 1350 nm": 5.4}, "mean_interband_ε2_from_800_to_2500_nm": 23}, "structure": {"cell": {"a": 7.198, "b": 6.916, "c": 5.456}, "sites": [["Tm", "4c", 0.0258, 0.25, 0.1374], ["Pt", "8d", 0.1829, 0.0503, 0.5904], ["Si", "4c", 0.3802, 0.25, 0.8641]], "relaxed_in": "r²SCAN", "starting_structure": "a calculated one from the Materials Project"}, "ground_state": {"method": "r²SCAN", "program": "our DFT code", "energy_above_hull_meV_per_atom": 0, "magnetic_order_without_4f_moments": "none"}, "notes_on_the_results": {"notes": ["The free electrons' plasma energy is 3.05 eV (2.4 along a, 3.3 along b and 3.3 along c). The plasmon is given for light polarised along b, where the crystal conducts best. That polarisation's ε₁ first rises through zero at 0.72 eV, but with an ε₂ of 29 that is too damped to count as a plasmon. The lowest zero that is sharp, or has little loss, is the plasmon at 18.63 eV.", "For light polarised along b, the ε₂ of the transitions between bands is already over 1 at 0.3 eV, the lowest energy that is looked at, so no onset is given. A clear window, in which it stays under 1 just above the plasmon, is looked for only where the plasmon lies under 5 eV.", "At 633 nm, depending on the polarisation, it reflects 48% along a, 47% along b and 55% along c, a contrast of 8 points.", "The absorption of a small sphere of it in water has no strong, clear peak between 0.5 and 5 eV, but rises to 47 μm² per μm³ by 5 eV. The sphere's plasmon needs ε₁ near −3.5 and a small ε₂.", "From 2.29 eV to 4.01 eV, ε₁ is negative for one polarisation and positive for another, and that is the widest of several such stretches. But to count as hyperbolic it has to be larger in size than ε₂ in both, and no such range is 0.05 eV wide. Within that stretch it comes nearest at 2.48 eV, where ε is 4.6 + 20i along a, 6.9 + 17i along b and −2.3 + 16i along c."]}, "run_times": {"this_property": ["Our DFT code, r²SCAN single point with independent-particle optics (16 atoms, 240 k-points, 141 empty bands): 42 min on 16 vCPUs (AMD EPYC)."]}}